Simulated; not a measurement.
{"formula": "KGaSnTe3", "space_group": "Cmcm", "property": "optical response and colour of a metal", "method": {"name": "r²SCAN+rVV10", "program": "dft", "known_error": "In our tests on 21 metals, its reflectance near 633 nm missed the measured one by 4 percentage points in the median, but by 19 to 28 in copper, TiN and AuAl₂, and in an earlier test by 38 in VN."}, "notes": ["The spectrum is that of independent particles, without local fields or spin–orbit coupling. The free electrons' damping isn't calculated, but taken as 0.1 eV. The transitions between bands are smeared by 0.1 eV, and their lifetimes, which would smooth peaks and dips, are left out.", "A reflectance is a flat surface's at normal incidence, and the colour is that of its mirror reflection in daylight. They and ε are means over polarisations. The film is free-standing and has that mean ε, and the sunlight is AM1.5G. The sphere is far smaller than the wavelength, and a value for a range is a mean over photon energy."], "caution": "Some of these results are doubtful; see the notes after them.", "values": {"unscreened_plasma_energy_of_free_electrons_eV": null, "polarisation_of_plasmon_and_onset": "none, as they are those of the mean ε", "lowest_plasmon_eV": null, "interband_onset_eV": null, "reflectance_percent": {"450 nm": 38, "550 nm": 36, "633 nm": 35, "650 nm": 35}, "permittivity_at_633_nm": {"ε1": 14, "ε2": 5.5}, "interband_ε2": {"0.5 eV": 7.2, "0.75 eV": 4.5, "1 eV": 3.9, "1.25 eV": 1.9, "1.5 eV": 1.4, "2 eV": 6.1, "3 eV": 11, "5 eV": 9.0}, "colour_CIELAB": {"L*": 67, "a*": 1, "b*": -2, "C*": 2}, "sunlight_absorbed_by_an_opaque_piece_percent": 66, "daylight_through_a_10_nm_film_percent": 42, "width_of_hyperbolic_range_eV": 0.0, "absorption_of_a_small_sphere_in_water_um2_per_um3": {"400 to 700 nm": 6.9, "700 to 1350 nm": 2.3}, "mean_interband_ε2_from_800_to_2500_nm": 3.4}, "structure": {"cell": {"a": 4.433, "b": 15.285, "c": 11.834}, "sites": [["K", "4c", 0, 0.2563, 0.25], ["Ga", "4c", 0, 0.5461, 0.25], ["Sn", "4a", 0, 0, 0], ["Te", "4c", 0, 0.9393, 0.25], ["Te", "8f", 0, 0.362, 0.5649]], "relaxed_in": "r²SCAN+rVV10", "starting_structure": "a calculated one from the Open Quantum Materials Database"}, "ground_state": {"method": "r²SCAN+rVV10", "program": "dft", "energy_above_hull_meV_per_atom": 33, "magnetic_order": "none"}, "notes_on_the_results": {"notes": ["In this method it is a semimetal, whose few free carriers depend on how the Fermi level is smeared. Their plasma energy comes out about 1.2 eV (0.9 along a, 0.4 along b and 1.9 along c), which is too rough to count as a value, and the plasmon gets none either.", "Up to 8 eV, the mean ε₂ of the transitions between bands has a local peak of 15 at 3.5 eV. It is already over 1 at 0.3 eV, the lowest energy that is looked at, so no onset is given.", "At 633 nm, by axis, ε is 19 + 7.3i along a, 12 + 2.1i along b and 10 + 7.1i along c. Depending on the polarisation, it reflects 42% along a, 31% along b and 33% along c, a contrast of 10 points by the unrounded values.", "Between 0.5 and 5 eV, a small sphere of it in water absorbs with its most prominent peak at 1.21 eV, where its cross-section for each volume is 4.3 μm² per μm³ and ε is 1.6 + 6.2i for the polarisation that absorbs most. By 5 eV that cross-section has risen further, to 59. The sphere's plasmon needs ε₁ near −3.5 and a small ε₂.", "From 3.67 eV to 4.25 eV, ε₁ is negative for one polarisation and positive for another, and that is the widest of several such stretches. But to count as hyperbolic it has to be larger in size than ε₂ in both, and no such range is 0.05 eV wide. Within that stretch it comes nearest at 4.12 eV, where ε is 2.2 + 14i along a, 1.3 + 18i along b and −0.97 + 9.7i along c."]}, "run_times": {"this_property": ["r²SCAN+rVV10 single point with independent-particle optics (12 atoms, 160 k-points, 40-point k-mesh for the optics, 192 bands, k·p interpolation between the k-points): 63 s on 16 vCPUs (Intel Xeon)."]}}